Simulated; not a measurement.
{"formula": "CePuAl4", "space_group": "F-43m", "property": "electric field gradients and quadrupole couplings", "method": {"name": "r²SCAN", "program": "dft", "known_error": "In our tests on 74 crystals, none a known magnet or with a U, 83 quadrupole couplings lay typically 10% from the measured ones, but small ones can be far off, and in four salts with nearly degenerate d orbitals Fe's Mössbauer splittings were mostly 1.6 to 3 times too large."}, "notes": ["The gradients are for atoms at rest. Vzz is the tensor's principal value of largest size. A coupling is the size of eQVzz/h, for the isotope's tabulated quadrupole moment Q (Stone, IAEA, INDC(NDS)-0833, 2021).", "Spin–orbit coupling is left out, which can move the gradients at and beside Ce and Pu. In our tests it moved some heavy elements' by next to nothing, and Bi's in Bi₂Se₃ by over half.", "The remaining notes are on the crystal's structure and ground state.", "r²SCAN leaves the 4f electron of trivalent Ce at the Fermi level, which can make an insulator a metal. A partly filled 4f shell has several states in r²SCAN, and a calculation can end in one that is up to 0.1 eV per atom above the lowest.", "A partly filled 5f shell has several states in r²SCAN, and a calculation can end in one that is up to 0.1 eV per atom above the lowest, with another gap and another ranking of the magnetic orders. In our tests, r²SCAN's volumes for metals with moments on plutonium ran from 6% too small to 10% too large.", "The ground state's moments on plutonium are the spins alone, without the orbital moments that spin–orbit coupling brings. The real moments on plutonium, and their order, may be quite different, and in many such metals they vanish.", "DFT can miss strong correlation in the 5f bands of plutonium, so the real states at the Fermi level may be quite different.", "r²SCAN can give a metal moments that are too large, or that the real one lacks, and can choose the wrong order."], "caution": "The crystal's structure or ground state is in some doubt; see the notes after the results.", "structure": {"cell": {"a": 7.882}, "sites": [["Ce", "4a", 0, 0, 0], ["Pu", "4c", 0.25, 0.25, 0.25], ["Al", "16e", 0.6249, 0.6249, 0.6249]], "relaxed_in": "r²SCAN", "starting_structure": "a calculated one from the Alexandria database"}, "values": {"sites": {"Ce": {"Vzz_1e21_V_per_m2": null}, "Pu": {"Vzz_1e21_V_per_m2": null}, "Al": {"Vzz_1e21_V_per_m2": 1.27, "asymmetry": 0.09, "isotope": "27Al", "quadrupole_coupling_size_MHz": 4.49, "highest_NQR_line_MHz": 1.34}}}, "ground_state": {"method": "r²SCAN", "program": "dft", "energy_above_hull_meV_per_atom": 0, "magnetic_order": "ferromagnetic", "kind_of_order_is_decided_in_this_method": false}, "notes_on_the_results": {"notes": ["In 10²¹ V/m², Vzz comes out as +1.52 (asymmetry 0.00) at Ce and +4.15 (asymmetry 0.00) at Pu. That isn't given as a value, since the f shell may be partly filled, and this calculation can't be relied on for which of its orbitals are filled.", "Among the atoms of Al, Vzz lies along 4 different directions.", "By Löwdin's projections, Al's p orbital along the axis of Vzz holds 0.63 electrons, and the two across it 0.73 each on average. These counts move charge from anions to cations, so they compare only between sites with like neighbours, and to about 0.03 electron. In our tests an imbalance of under 0.2 electron followed the gradient poorly.", "The gradients are those of the magnetic state, whose order, uneven filling of the orbitals or slight distortion can give a site a gradient or an asymmetry that the structure's symmetry forbids. Where it makes a site's atoms differ, the largest is given. Vzz runs from +1.10 to +1.27 at Al. An NQR line leaves out the hyperfine field of that order, which would split it.", "The remaining notes are on the crystal's structure and ground state.", "The magnetic order is undecided, since an order that lay near or below parallel spins in rougher runs has no final run on this structure.", "A distortion to a lower symmetry strains the crystal by up to 0.9% and shifts atoms by up to 0.06 Å, which is averaged out in the structure that is given.", "Spin–orbit coupling takes the ground state's density of states at the Fermi level from 0.70 to 0.91 per eV per atom. So large a change may come from a sharp peak, and is then unreliable."]}, "run_times": {"this_property": ["r²SCAN single point with electric field gradients, 2 runs (12 atoms, spin-polarised): 66 s (392 k-points) and 5.0 min (864 k-points) on 16 vCPUs (Intel Xeon).", "r²SCAN single point (12 atoms, 512 k-points, spin-polarised): 5.4 min on 16 vCPUs (Intel Xeon).", "Together these used 3.0 vCPU-hours."]}}